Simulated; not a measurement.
{"formula": "VW2Al", "space_group": "Ama2", "property": "orbital make-up of the electronic states", "method": {"name": "r²SCAN, with Löwdin's projections of the states", "program": "our DFT code", "known_error": "In our tests on 61 crystals, our DFT code and VASP agreed within 0.05 eV on a centre and 1 point on a share nine times in ten, but another choice of orbitals often changes a share by 10 to 60% of itself, and typically moves a centre by 0.1 eV, or by 0.3 for an early metal's d and 0.7 for a metal's p."}, "notes": ["Our DFT code projects the states on free atoms' orbitals, made orthogonal by Löwdin's method, and our own script averages over energy, so counts and shares are approximate.", "A shell's centre is the mean energy of the middle 80% of its filled states, over all its element's atoms, and its marks are the means around their 10% and 90% points. Its count includes its share of the bonds, so a formally empty shell has one too.", "Energies are from the Fermi level, and states are counted down to −17 eV. A shell may have gaps between its marks, so its centre is a mean and needn't be a level. Weight in a distant band can pull a mark far out, and the centre too.", "Densities of states are of both spins, and are converged to about 5%, except beside narrow peaks and in dips. Those at the Fermi level are averaged over about 0.1 eV, so beside a steep edge they take in its tail.", "The rest of the states lies in shells that aren't named, such as most elements' outer s, or in no orbital, as between the atoms. Most metals' empty p shells aren't projected on, so their neighbours' counts and shares take in part of that weight.", "These states are calculated without spin–orbit coupling, which would split W 5d."], "values": {"filled_shells": {"V 3d": {"electrons_per_atom": 3.9, "centre_eV": -1.52, "lower_mark_eV": -3.8, "upper_mark_eV": -0.2}, "W 5d": {"electrons_per_atom": 5.1, "centre_eV": -2.35, "lower_mark_eV": -4.7, "upper_mark_eV": -0.5}, "Al 3p": {"electrons_per_atom": 2.4, "centre_eV": -3.06, "lower_mark_eV": -5.8, "upper_mark_eV": -0.7}}, "states_at_the_fermi_level_per_eV_per_atom": 0.42, "mean_states_per_eV_per_atom_in_ranges_from_the_fermi_level": {"−1.5 to 0 eV": 0.96, "−0.3 to 0 eV": 0.94, "0 to 0.3 eV": 0.25, "0 to 1.5 eV": 0.44}, "shares_at_the_fermi_level_percent": {"V 3d": 50, "W 5d": 36, "Al 3p": 6, "the rest": 8}, "states_at_the_fermi_level_per_eV_per_atom_of_its_element": {"V 3d": 0.84, "W 5d": 0.3, "Al 3p": 0.11}}, "structure": {"cell": {"a": 4.975, "b": 6.877, "c": 6.906}, "sites": [["V", "4b", 0.25, 0.1275, 0], ["W", "4a", 0, 0, 0.3818], ["W", "4b", 0.25, 0.3757, 0.2517], ["Al", "4b", 0.25, 0.2576, 0.6281]], "relaxed_in": "r²SCAN", "starting_structure": "a calculated one from the Open Quantum Materials Database"}, "ground_state": {"method": "r²SCAN", "program": "our DFT code", "energy_above_hull_meV_per_atom": 18, "magnetic_order": "none"}, "notes_on_the_results": {"notes": ["Within 1.5 eV of the Fermi level the density of states, per eV and atom and averaged over about 0.1 eV, is highest (1.50) at −0.45 eV. It stays above half of that from −1.08 to −0.08 eV. Within 1.5 eV of the Fermi level it is lowest (0.24) at +0.20 eV."]}, "run_times": {"this_property": ["Our DFT code, r²SCAN single point with density of states (8 atoms, 7×7×7 k-mesh, 2,548-point k-mesh for the density of states): 29 s on 16 vCPUs (AMD EPYC)."]}}